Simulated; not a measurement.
{"formula": "Ba2Ir2Sn2B", "space_group": "C2/m", "property": "electric field gradients and quadrupole couplings", "method": {"name": "r²SCAN", "program": "dft", "known_error": "These runs use's own PAW data, which differ from the ground state's."}, "notes": ["The gradients are for atoms at rest. Vzz is the tensor's principal value of largest size. A coupling is the size of eQVzz/h, for the isotope's tabulated quadrupole moment Q (Stone, IAEA, INDC(NDS)-0833, 2021).", "Spin–orbit coupling is left out, which can move the gradients at and beside Ir and Sn. In our tests it moved some heavy elements' by next to nothing, and Bi's in Bi₂Se₃ by over half."], "caution": "Some of these results are doubtful; see the notes after them.", "values": {"sites": {"Ba": {"Vzz_1e21_V_per_m2": 5.07, "asymmetry": 0.23, "isotope": "137Ba", "quadrupole_coupling_size_MHz": 28.9, "highest_NQR_line_MHz": 14.6}, "Ir": {"Vzz_1e21_V_per_m2": 4.63, "asymmetry": 0.23, "Vzz_axis": "along c", "isotope": "191Ir", "quadrupole_coupling_size_MHz": 91.4, "highest_NQR_line_MHz": 46.1}, "Sn": {"Vzz_1e21_V_per_m2": 15.2, "asymmetry": 0.55}, "B": {"Vzz_1e21_V_per_m2": -2.56, "asymmetry": 0.09, "isotope": "11B", "quadrupole_coupling_size_MHz": 2.51, "highest_NQR_line_MHz": 1.26}}}, "structure": {"cell": {"a": 12.438, "b": 4.611, "c": 8.152, "beta": 128.24}, "sites": [["Ba", "4i", 0.4429, 0, 0.6972], ["Ir", "4i", 0.1803, 0, 0.072], ["Sn", "4i", 0.1907, 0, 0.7573], ["B", "2a", 0, 0, 0]], "relaxed_in": "r²SCAN", "starting_structure": "a guess, made by putting other elements into another crystal's structure, and relaxing or resizing it with learned potentials"}, "ground_state": {"method": "r²SCAN", "program": "dft", "energy_above_hull_meV_per_atom": 0, "magnetic_order": "none"}, "notes_on_the_results": {"notes": ["By Löwdin's projections in the DFT code, Ir's d orbitals hold 8.04 electrons, and dxy + dx²−y² − (dxz + dyz)/2 − dz² is 0.00, with z along the axis of Vzz. These counts move charge from anions to cations, so they compare only between sites with like neighbours, and to about 0.03 electron. A positive imbalance makes Vzz more positive, but uneven p orbitals, which aren't counted, often outweigh it.", "The gradient at Ir is less sure than the known error says.", "At Ba, Sn and B, a coarser mesh of k-points may change the gradient by up to a quarter, or by 0.04 × 10²¹ V/m² where it is small."]}, "run_times": {"this_property": ["r²SCAN single point with electric field gradients (7 atoms, 2,160 k-points): 44 s on 16 vCPUs (Intel Xeon).", "r²SCAN single point with electric field gradients on a coarser k-mesh as a check (7 atoms, 1,080 k-points): 1.9 min on 4 vCPUs (Intel Xeon).", "r²SCAN single point (7 atoms, 480 k-points): 11 s on 16 vCPUs (AMD EPYC).", "Together these used 22 vCPU-minutes."]}}